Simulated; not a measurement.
{"material": "amorphous SiO₂/largely crystalline HfO₂ with an oxide layer of 50% Ga and 50% Ta", "family": "dipole layers between amorphous silica and largely crystalline hafnia", "design": {"dopant": "Ta", "codopant": "Ga", "share": 50}, "added_cations_1e14_per_cm2": {"Ga": 3.63, "Ta": 3.63}, "method": "Learned potentials made this structure. NEP89 quenched the two films, and PET-MAD relaxed them, and then, with every mass set to 25 u, melted the middle of the stack at 5000 K, held it at 3200 K for 4.5 ps, cooled it to 1400 K in 9 ps and then to 100 K, and relaxed it. r²SCAN at 500 eV (PAW, Γ point, dipole correction) then relaxed it for up to 12 steps, towards 0.12 eV/Å. Atoms tagged 0 stayed where the potentials put them, and those tagged 2 moved as one body. The undoped stacks' and crystalline oxides' values were calculated beforehand in the DFT code, with the same PAW files. A threshold shift is the vacuum step of a blank, which is the same stack with a layer of HfO₂, less this stack's.", "check_against_measurements": "This method missed its check: for six elements, differences between mean shifts were 0.32 V off, where 0.25 was allowed and predicting no change gives 0.44. That supports a large change's direction, and not its size. The other quantities are unchecked. No measured shift was compared for Ga.", "limits": "There is no silicon channel, gate metal or fixed charge, and the layer was put at the interface by hand. The potentials have no explicit long-range electrostatics. PET-MAD's energies favour large dipoles more than r²SCAN's do, so it probably exaggerates differences between layers. The slab's free faces can set its gap. The melt's height is fixed by an assumed volume for each oxide, which the added thickness mostly repeats.", "note": "This is one small glass. Its step scatters from glass to glass by 0.6 to 1.2 V, depending on the layer, so only the mean of many is a prediction. A state's shares are as the DFT code divides it among the atoms, and another division would give other shares.", "zero_of_the_shifts": "The blank only adds HfO₂ to HfO₂, which should shift nothing, yet its vacuum step lies 0.26 ± 0.05 V from that of the stack with no layer, for an unknown cause. So the zero of these shifts is unsure by about that much, and those from the blank were mostly more negative than the measured ones.", "threshold_shift_of_all_cells_V": {"mean": 0.022, "standard_error": 0.058, "cells": 127, "mean_from_the_stack_with_no_layer": 0.29}, "r2SCAN": {"vacuum_step_hafnia_less_silica_eV": -1.631, "slab_gap_eV": 4.203, "highest_filled_state_shares": {"Si": 0.0, "O": 0.95, "Hf": 0.04, "Ga": 0.0, "Ta": 0.0}, "lowest_empty_state_shares": {"Si": 0.01, "O": 0.34, "Hf": 0.08, "Ga": 0.05, "Ta": 0.53}, "threshold_shift_V": 0.365, "largest_force_left_eV_per_angstrom": 0.08, "dopants": {"Ga": {"effective_coordination_number": 4.04, "oxygen_bond_angstrom": 1.85, "share_of_its_oxygens_on_Si": 0.4, "share_of_its_oxygens_on_Hf": 0.4}, "Ta": {"effective_coordination_number": 4.89, "oxygen_bond_angstrom": 1.928, "share_of_its_oxygens_on_Si": 0.14, "share_of_its_oxygens_on_Hf": 0.81}}, "Si_O_Si_bridges": 43, "oxygens_on_one_Si": 10, "O_O_bonds": 0}, "structure_from_the_learned_potentials": {"cell_angstrom": [10.5, 10.5, 29.0], "elements": "Si O Si O O O O O O Si O O Si O O O Si O O O Si O O O Si O O O O O Si O Si Si Si Si Si Si O O O O O Si Si O O O Si O O Si O Si Si O O Si O Si O O O O Si O O O O O Si O O O O Hf O O O O Hf O O Hf O Hf Hf O O O O O Hf O Hf O Hf O Hf Hf Hf O Hf O Hf O Hf O Hf O O Hf O O Hf O Hf O O O O O O Hf Hf Hf Hf O O O O Hf O O O O O O O O O Hf O O O Ga O Ga O O Ta Ga O O Ta Ta O O O Ta O Ga O O O O O O", "tags": "110101100111101110000000111110101111000111001001001010011001101110010001122221121222121211112112111212122211222112112211121112211222222211112212111111111111111111111111", "positions_angstrom": [[3.412, 3.202, 15.303], [7.793, 9.007, 14.067], [9.562, 9.841, 6.389], [10.127, 4.923, 11.033], [8.583, 8.67, 5.781], [10.385, 2.681, 12.195], [3.683, 0.992, 11.69], [3.155, 3.699, 7.944], [9.185, 4.072, 5.685], [3.358, 5.141, 11.362], [2.039, 10.482, 10.017], [1.103, 0.548, 12.578], [7.795, 7.933, 9.564], [2.905, 9.26, 7.677], [4.354, 9.224, 9.884], [5.893, 3.234, 9.887], [2.811, 9.227, 9.311], [1.441, 1.63, 7.38], [7.373, 2.01, 5.864], [2.531, 6.176, 7.394], [7.741, 3.559, 6.316], [5.068, 5.57, 7.674], [2.299, 7.861, 5.454], [6.284, 1.317, 8.136], [2.341, 0.138, 11.64], [1.102, 3.019, 9.676], [8.494, 9.362, 9.95], [4.794, 4.598, 11.842], [6.529, 10.272, 11.363], [8.574, 0.166, 7.406], [5.481, 8.928, 10.992], [7.752, 3.458, 7.971], [2.098, 7.751, 11.611], [7.0, 2.463, 9.022], [6.134, 3.78, 11.412], [8.058, 0.194, 10.764], [7.122, 0.737, 6.879], [2.515, 6.272, 5.777], [0.587, 4.054, 7.4], [2.642, 9.138, 12.202], [9.029, 0.401, 11.999], [3.472, 5.477, 9.789], [2.121, 0.061, 5.476], [1.067, 1.28, 5.811], [8.704, 5.702, 11.196], [4.037, 5.784, 5.3], [10.129, 0.573, 5.477], [2.047, 7.918, 9.978], [3.575, 5.255, 8.229], [0.416, 9.106, 6.901], [7.508, 4.606, 11.31], [7.108, 8.424, 6.48], [7.123, 0.49, 16.16], [5.492, 5.781, 6.114], [1.964, 9.177, 6.351], [6.424, 7.778, 10.402], [5.167, 8.575, 12.528], [1.657, 3.068, 8.116], [7.347, 8.009, 8.04], [0.651, 3.663, 11.133], [8.663, 6.613, 9.83], [6.373, 9.893, 6.321], [3.095, 6.57, 12.057], [2.09, 4.195, 11.705], [10.149, 1.201, 12.881], [0.985, 2.749, 5.102], [1.237, 5.369, 5.229], [8.015, 1.604, 9.971], [6.233, 7.219, 5.848], [6.572, 4.59, 5.788], [0.334, 4.105, 5.799], [8.449, 6.731, 12.393], [0.708, 7.48, 12.433], [2.388, 8.244, 22.078], [0.625, 3.31, 23.893], [4.137, 7.13, 22.364], [5.882, 5.724, 21.878], [0.74, 6.859, 20.305], [0.444, 9.638, 19.95], [7.641, 0.504, 23.829], [5.923, 0.002, 19.815], [4.133, 3.314, 23.891], [0.631, 0.501, 23.835], [4.13, 1.879, 22.366], [4.048, 9.621, 19.865], [0.637, 7.127, 22.371], [7.86, 3.129, 18.313], [7.628, 3.313, 23.888], [9.549, 4.297, 18.188], [0.697, 4.363, 20.066], [1.985, 6.785, 15.212], [0.077, 9.024, 15.128], [9.379, 4.463, 23.466], [7.836, 8.275, 16.454], [4.087, 2.763, 18.681], [2.375, 0.467, 21.881], [9.319, 0.361, 19.633], [2.483, 4.159, 18.194], [3.964, 8.192, 18.309], [2.379, 4.462, 23.466], [2.265, 0.165, 19.76], [5.88, 2.995, 22.071], [2.448, 5.488, 19.842], [4.129, 5.754, 23.832], [0.627, 1.877, 22.364], [4.143, 8.562, 23.892], [9.426, 5.623, 19.77], [9.48, 1.822, 18.155], [5.882, 4.464, 23.46], [7.636, 8.563, 23.89], [5.887, 8.247, 22.069], [5.957, 5.475, 19.751], [0.552, 1.666, 20.224], [9.38, 5.723, 21.885], [0.662, 2.957, 18.641], [5.509, 1.157, 18.153], [9.39, 9.715, 23.462], [9.39, 8.245, 22.077], [4.14, 1.597, 20.278], [6.925, 6.252, 17.936], [7.782, 9.541, 19.894], [0.641, 8.56, 23.898], [9.613, 7.217, 18.447], [2.74, 5.572, 16.569], [8.844, 10.001, 15.7], [7.632, 1.879, 22.36], [5.89, 9.712, 23.461], [7.637, 6.878, 20.201], [4.187, 6.876, 20.036], [5.884, 0.47, 21.878], [7.628, 5.756, 23.838], [7.636, 7.13, 22.365], [4.133, 0.504, 23.834], [2.378, 2.991, 22.081], [9.385, 0.47, 21.874], [2.373, 5.719, 21.882], [5.966, 8.75, 18.549], [5.753, 3.943, 18.266], [4.149, 4.32, 20.088], [4.039, 2.083, 16.346], [0.631, 5.752, 23.843], [2.388, 9.713, 23.466], [7.542, 1.608, 19.99], [9.379, 2.997, 22.072], [6.236, 2.549, 12.445], [4.686, 1.775, 12.93], [9.152, 9.766, 17.822], [0.737, 8.108, 18.865], [9.54, 6.474, 14.818], [7.702, 4.35, 19.927], [6.149, 5.279, 16.429], [7.923, 7.088, 14.074], [3.472, 2.728, 13.823], [7.367, 3.864, 16.434], [5.272, 0.523, 16.269], [0.494, 7.44, 14.331], [6.59, 6.206, 14.919], [2.169, 9.193, 18.26], [4.494, 6.448, 17.19], [7.853, 8.186, 18.299], [2.006, 3.848, 15.727], [6.292, 9.706, 13.362], [9.616, 0.964, 14.398], [5.293, 0.493, 14.238], [2.13, 6.726, 18.176], [4.422, 9.462, 16.618], [2.294, 1.637, 18.38], [4.407, 4.499, 15.696]]}, "structure_after_r2SCAN": {"cell_angstrom": [10.5, 10.5, 29.0], "elements": "Si O Si O O O O O O Si O O Si O O O Si O O O Si O O O Si O O O O O Si O Si Si Si Si Si Si O O O O O Si Si O O O Si O O Si O Si Si O O Si O Si O O O O Si O O O O O Si O O O O Hf O O O O Hf O O Hf O Hf Hf O O O O O Hf O Hf O Hf O Hf Hf Hf O Hf O Hf O Hf O Hf O O Hf O O Hf O Hf O O O O O O Hf Hf Hf Hf O O O O Hf O O O O O O O O O Hf O O O Ga O Ga O O Ta Ga O O Ta Ta O O O Ta O Ga O O O O O O", "tags": "110101100111101110000000111110101111000111001001001010011001101110010001122221121222121211112112111212122211222112112211121112211222222211112212111111111111111111111111", "positions_angstrom": [[3.946, 3.61, 15.314], [8.168, 9.279, 14.022], [9.562, 9.841, 6.389], [10.378, 5.104, 10.962], [8.583, 8.67, 5.781], [10.512, 2.875, 12.147], [4.022, 1.139, 11.756], [3.155, 3.699, 7.944], [9.185, 4.072, 5.685], [3.522, 5.264, 11.35], [2.375, 10.659, 10.005], [1.402, 0.818, 12.48], [7.936, 8.017, 9.521], [2.905, 9.26, 7.677], [4.57, 9.265, 9.88], [5.988, 3.264, 9.922], [3.009, 9.326, 9.305], [1.441, 1.63, 7.38], [7.373, 2.01, 5.864], [2.531, 6.176, 7.394], [7.741, 3.559, 6.316], [5.068, 5.57, 7.674], [2.299, 7.861, 5.454], [6.284, 1.317, 8.136], [2.664, 0.323, 11.626], [1.191, 3.061, 9.687], [8.655, 9.446, 9.856], [5.009, 4.804, 11.762], [6.776, 10.374, 11.361], [8.574, 0.166, 7.406], [5.695, 9.035, 11.028], [7.752, 3.458, 7.971], [2.306, 7.933, 11.643], [7.031, 2.458, 9.017], [6.347, 3.963, 11.359], [8.286, 0.272, 10.704], [7.122, 0.737, 6.879], [2.515, 6.272, 5.777], [0.587, 4.054, 7.4], [2.905, 9.315, 12.213], [9.35, 0.496, 11.862], [3.503, 5.566, 9.773], [2.121, 0.061, 5.476], [1.067, 1.28, 5.811], [8.939, 5.846, 11.113], [4.037, 5.784, 5.3], [10.129, 0.573, 5.477], [2.202, 8.083, 10.023], [3.575, 5.255, 8.229], [0.416, 9.106, 6.901], [7.708, 4.785, 11.139], [7.108, 8.424, 6.48], [7.64, 0.961, 16.113], [5.492, 5.781, 6.114], [1.964, 9.177, 6.351], [6.644, 7.868, 10.478], [5.411, 8.745, 12.588], [1.657, 3.068, 8.116], [7.347, 8.009, 8.04], [0.836, 3.806, 11.106], [8.883, 6.752, 9.752], [6.373, 9.893, 6.321], [3.248, 6.693, 12.058], [2.293, 4.264, 11.702], [10.403, 1.372, 12.761], [0.985, 2.749, 5.102], [1.237, 5.369, 5.229], [8.134, 1.661, 9.905], [6.233, 7.219, 5.848], [6.572, 4.59, 5.788], [0.334, 4.105, 5.799], [8.739, 6.83, 12.35], [0.934, 7.761, 12.508], [2.996, 8.745, 22.076], [1.233, 3.812, 23.891], [4.745, 7.632, 22.362], [6.491, 6.225, 21.877], [1.348, 7.354, 20.306], [1.018, 10.122, 19.912], [8.25, 1.005, 23.828], [6.507, 0.475, 19.826], [4.741, 3.816, 23.889], [1.24, 1.003, 23.833], [4.739, 2.381, 22.364], [4.629, 10.094, 19.873], [1.245, 7.629, 22.369], [8.476, 3.611, 18.307], [8.237, 3.815, 23.887], [10.157, 4.786, 18.184], [1.298, 4.851, 20.06], [2.441, 7.142, 15.258], [0.54, 9.392, 15.188], [9.988, 4.964, 23.464], [8.286, 8.684, 16.486], [4.697, 3.222, 18.688], [2.984, 0.968, 21.879], [9.9, 0.842, 19.621], [3.097, 4.619, 18.223], [4.555, 8.648, 18.321], [2.987, 4.964, 23.464], [2.857, 0.638, 19.764], [6.489, 3.496, 22.069], [3.06, 5.962, 19.853], [4.738, 6.256, 23.83], [1.235, 2.378, 22.362], [4.752, 9.064, 23.891], [10.028, 6.099, 19.763], [10.092, 2.301, 18.151], [6.49, 4.966, 23.458], [8.245, 9.064, 23.888], [6.496, 8.748, 22.067], [6.552, 5.937, 19.758], [1.155, 2.153, 20.222], [9.988, 6.224, 21.883], [1.27, 3.435, 18.638], [6.078, 1.588, 18.147], [9.998, 10.217, 23.46], [9.999, 8.746, 22.075], [4.761, 2.07, 20.285], [7.507, 6.691, 17.955], [8.373, 10.028, 19.932], [1.25, 9.061, 23.896], [10.206, 7.701, 18.445], [3.316, 5.99, 16.588], [9.263, 10.324, 15.672], [8.241, 2.38, 22.358], [6.498, 10.214, 23.459], [8.242, 7.371, 20.194], [4.782, 7.348, 20.056], [6.493, 0.972, 21.877], [8.236, 6.257, 23.836], [8.245, 7.632, 22.363], [4.742, 1.005, 23.832], [2.986, 3.492, 22.079], [9.994, 0.971, 21.872], [2.982, 6.22, 21.881], [6.545, 9.2, 18.616], [6.355, 4.39, 18.28], [4.757, 4.786, 20.105], [4.611, 2.507, 16.344], [1.239, 6.253, 23.841], [2.997, 10.214, 23.464], [8.14, 2.101, 19.976], [9.987, 3.499, 22.07], [6.541, 2.811, 12.461], [5.019, 1.989, 12.958], [9.636, 10.239, 17.805], [1.336, 8.573, 18.854], [9.954, 6.841, 14.858], [8.31, 4.839, 19.928], [6.698, 5.696, 16.462], [8.381, 7.384, 14.001], [3.916, 3.074, 13.851], [7.954, 4.307, 16.436], [5.805, 0.939, 16.257], [0.928, 7.792, 14.411], [7.046, 6.614, 14.934], [2.764, 9.655, 18.275], [5.07, 6.853, 17.237], [8.416, 8.652, 18.339], [2.556, 4.254, 15.793], [6.59, 9.873, 13.364], [9.913, 1.197, 14.282], [5.701, 0.739, 14.245], [2.72, 7.182, 18.179], [5.01, 9.855, 16.646], [2.902, 2.1, 18.392], [4.955, 4.905, 15.684]]}, "run_times": ["melt and quench of 2 cells with the learned potential PET-MAD, 64 runs (168 atoms): 1,980 to 5,431 s each on 4 vCPUs (AMD EPYC, Intel Xeon).", "r²SCAN relaxation, 128 runs (168 atoms): 87 to 1,129 s each on 16 vCPUs (AMD EPYC, Intel Xeon).", "HSE06 single point, 4 runs (168 atoms): 411 to 964 s each on 16 vCPUs (AMD EPYC, Intel Xeon)."]}